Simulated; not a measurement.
{"formula": "Rb2PuAs2O6", "space_group": "C2/m", "property": "refractive index and optical absorption", "method": {"name": "r²SCAN by independent particles, moved to HSE06's gap, without excitons, local fields, phonons or spin–orbit coupling", "program": "dft", "known_error": "We have no test on magnets, and in our tests on 54 other crystals with direct gaps over 1.2 eV, it missed the refractive index measured below the gap by 3% on average."}, "notes": ["Spin–orbit coupling, which is left out, splits a partly filled f shell, and may change the gap and this spectrum markedly.", "The onsets share the error of HSE06's gap. We have no test on such magnets, and in our tests on four magnetic dioxides of actinides HSE06 missed the measured gap by 0.3 eV on average.", "Coordinates of k are in the reciprocal axes of the conventional cell.", "The remaining notes are on the crystal's structure and ground state.", "A partly filled 5f shell has several states in r²SCAN, and a calculation can end in one that is up to 0.1 eV per atom above the lowest, with another gap and another ranking of the magnetic orders.", "r²SCAN puts the filled 5f levels of plutonium too high and the empty ones too low, so the real gap may be much wider than r²SCAN's, as it was by 1.5 to 2 eV in our tests of three dioxides.", "With spin–orbit coupling a gap in r²SCAN is usually too narrow, so it needn't be nearer the real one than the gap without.", "r²SCAN can choose the wrong magnetic order, or give one to a crystal that really has none."], "caution": "Some of these results are doubtful; see the notes after them.", "structure": {"cell": {"a": 10.332, "b": 6.002, "c": 7.339, "beta": 90.03}, "sites": [["Rb", "4i", 0.3329, 0, 0.794], ["Pu", "2a", 0, 0, 0], ["As", "4i", 0.3346, 0, 0.2741], ["O", "4i", 0.1829, 0, 0.1611], ["O", "8j", 0.0894, 0.2725, 0.8337]], "relaxed_in": "r²SCAN", "starting_structure": "a calculated one from the Alexandria database"}, "values": {"refractive_index_at_long_wavelengths": 1.8, "electronic_permittivity": 3.26, "refractive_index_at_589_nm": 1.87, "refractive_index_at_589_nm_by_polarisation": {"at 4° from c": 1.73, "along b": 1.92, "nearly perpendicular to the bc plane": 1.94}, "birefringence_at_long_wavelengths": 0.165, "birefringence_at_589_nm": 0.208, "abbe_number": 15, "onset_of_direct_absorption_at_1_per_μm_eV": 2.99, "onset_above_band_gap_eV": 0.27, "onset_of_direct_absorption_at_10_per_μm_eV": 3.91, "direct_absorption_at_589_nm_per_μm": 0, "efficiency_of_an_ideal_solar_cell_0.5_μm_thick_by_direct_absorption_percent": 4.3}, "ground_state": {"method": "r²SCAN", "program": "dft", "energy_above_hull_meV_per_atom": 54, "magnetic_order": "ferromagnetic", "kind_of_order_is_decided_in_this_method": false}, "notes_on_the_results": {"notes": ["Every transition is moved up by 1.63 eV, which makes the least direct gap 2.83 eV, as in HSE06. The band gap in HSE06 is 2.72 eV, and without phonons nothing is absorbed between the two.", "The transition across r²SCAN's least direct gap, at the zone-boundary point k = (1, 0, −0.5), is forbidden or nearly so: its Kane energy 2|p|²/m is under 0.01 eV. No transition at that point up to 3.0 eV higher has a mean Kane energy of 1 eV.", "Some polarisation reaches 1 per μm at 2.97 eV, and at 3.27 eV all of them do, a spread of 0.29 eV. The first polarisation lies at 12° from a and the last at 4° from c, 81° apart.", "Up to 10 eV, the mean ε₂, smoothed by 0.1 eV, has peaks of 1.3 at 4.4 eV, 2.4 at 6.7 eV, 2.8 at 7.6 eV and 2.5 at 8.8 eV.", "Sunlight (AM1.5G) offers 3.8 mA/cm² above the band gap of 2.72 eV, of which a film 500 nm thick on a mirror, with no reflection at its front, absorbs 1.9 by direct transitions. With only the radiative loss of a perfect absorber with that gap, a film's efficiency would be 4.3%. That is as uncertain as the absorption near the edge.", "The shift exceeds the gap that it corrects, so the strength of the absorption near the edge is uncertain. Where that absorption is strong, the index is uncertain too, even at long wavelengths. In a magnet one shift for all transitions is crude, and those within an ion's own shell, which colour many such crystals, are missing. Local fields, which are strong in a molecule or a molecular ion, would lower the index most along its bonds, and can halve the birefringence. With Pu, spin–orbit coupling could lower the edge by anything from almost nothing to about 1.2 eV, and no value from this spectrum is corrected for that. If p, d or f levels of Pu form a band edge, spin–orbit coupling mixes them, which can brighten a weak or forbidden transition, though not one that parity forbids, and can shrink the spread between polarisations. r²SCAN misplaces the f levels of Pu, so the transitions from or to them are unreliable.", "The remaining notes are on the crystal's structure and ground state.", "The crystal's structure is within 0.1 Å of space group P-3m1.", "The ground state's moments on plutonium are the spins alone, without the orbital moments that spin–orbit coupling brings. The real moments on plutonium, and their order, may be quite different, or they may vanish.", "The magnetic order is undecided, since the lowest states are too close to rank with confidence.", "The gap depends on the order: in r²SCAN and on the same k-points, another state, with opposed spins and no net moment, has a gap that is 0.06 eV wider."]}, "run_times": {"this_property": ["HSE06 single point with band energies, 2 runs (11 atoms, 36 k-points, bands at 3 k-points, spin-polarised): 2.5 to 11 min each on 16 vCPUs.", "PBEsol+U single point, 2 runs (11 atoms, 16 k-points, spin-polarised): 14 to 16 s each on 4 vCPUs (Intel Xeon).", "PBEsol+U search for the lowest filling of the orbitals (11 atoms, 16 k-points, spin-polarised, light settings): 2.0 min on 4 vCPUs (Intel Xeon).", "r²SCAN single point with independent-particle optics, 2 runs (11 atoms, 216 k-points, spin-polarised): 65 s (1 k-point for the optics, 29 empty bands) and 7.4 min (56 empty bands, k·p interpolation between the k-points) on 16 vCPUs (Intel Xeon).", "Together these used 6.1 vCPU-hours."]}}